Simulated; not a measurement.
{"material": "amorphous MgSiO₃ on GaAs", "family": "amorphous insulators on silicon, germanium and other cubic channels", "design": {"channel": "GaAs", "host": "Si", "guest": "Mg", "share": 0.5, "nitrogen": 0}, "what": "one periodic stack of amorphous MgSiO₃ and GaAs(001), with two interfaces", "formula": "Ga48Mg31As40O105Si31", "method": "A stack is periodic, with two abrupt interfaces on GaAs(001), and has no native oxide, interlayer, hydrogen or fixed charge. Both of the channel's faces end in Ga. The insulator has just enough extra anions to take the electrons of the faces' cut bonds. The insulator was melted and quenched between the faces by the learned potential PET-MAD, with every mass set to 25 u, under restraints that keep the channel whole, its back bonds free of anions, the anions apart and the film unpolarised. Then r²SCAN relaxed it for up to about eight steps at one k-point, with the channel's inner planes held, and lined up the two sides by the potentials at their atoms. The insulator's edges are medians over 6 cells of the glass alone, which PET-MAD quenched and r²SCAN relaxed. They are from PBE0 with 1/ε∞ of exact exchange, in one snapshot of PET-MAD's zero-point and 300 K vibrations. The channel's edges are HSE06's at r²SCAN's lattice, with the valence edge raised as spin–orbit coupling raises r²SCAN's. The code is our DFT code, but for the channel's lattice and spin–orbit shift and the glass's ε∞, which are VASP's.", "check_against_measurements": {"summary": "This method failed its check, against internal photoemission from one group on 12 channels and photoemission from seven groups on silicon. Between channels, a change in the insulator's conduction edge over the channel's valence edge was 0.68 eV off (root mean square), where 0.5 was allowed and predicting no change gives 0.70. A change of insulator was 0.69 eV off for electrons, against 0.64, and 0.87 for holes, against 0.92. Without silica, both were about twice as far off as predicting no change. Against internal photoemission, the conduction edges of insulators other than silica lay 0.5 eV too low on silicon, on average, and 0.5 eV too high on germanium. Barriers for holes were 0.7 eV too high on average, and Al₂O₃'s and HfO₂'s on silicon 0.9 to 2.3 eV too high. Nine of the alloy channels weren't compared, SiGe among them. The channel's gap, which the barrier for electrons subtracts, is unchecked, as are the density, the permittivity and the bonds.", "properties": {}}, "caveats": ["The potential feels no long-range field, and it sets where the ions near the interface end up, and so the interface's dipole. Melting eight pairs again in r²SCAN moved their mean barriers by up to 0.7 eV, and the standard errors leave that out.", "A stack has a gap if r²SCAN gives it over 0.3 eV at its one k-point. The others are averaged in, and the mean is unsound if they are the majority.", "By our own rule, a cell is partly crystallised if its cations' strongest Bragg peak is over half a perfect crystal's. Glassy ones have 0.15 to 0.4 of it, and some lie between.", "The hybrid's gaps of these glasses can miss those of real films by about 2 eV either way. Silica's is 9.9 eV against a measured 8.9 (Afanas'ev and Stesmans, 2000)."], "this_stack": {"electron_barrier_ev": 3.096, "hole_barrier_ev": 3.532, "r2scan_gap_at_one_k_point_ev": 1.717}, "mean_of_all_stacks": {"electron_barrier_ev": 2.687, "hole_barrier_ev": 3.942, "percent_with_a_gap": 100.0}, "partly_crystallised": false, "strongest_bragg_peak_of_the_cations": 0.16, "mean_atom_of_the_channel_faces": {"bonds_to_insulator_anions": 2.0, "bonds_to_insulator_cations": 0.062, "bonds_along_the_face": 0.0, "share_with_under_four_bonds": 0.125}, "largest_force_left_ev_angstrom": 0.042, "quench_ps": 14.7, "structure_from_learned_potential": {"lattice_angstrom": [[11.336, 0.0, 0.0], [0.0, 11.336, 0.0], [0.0, 0.0, 32.402]], "sites_fractional": [["Ga", 0.0427, 0.0598, 0.4392], ["Ga", 0.2506, 0.2713, 0.4239], ["Ga", 0.0005, 0.5469, 0.4478], ["Ga", 0.2325, 0.7315, 0.4241], ["Ga", 0.5289, 0.0198, 0.4456], ["Ga", 0.7353, 0.2329, 0.4374], ["Ga", 0.4758, 0.4722, 0.4346], ["Ga", 0.7431, 0.7716, 0.444], ["As", 0.1141, 0.4031, 0.392], ["As", 0.3834, 0.1231, 0.3957], ["As", 0.1268, 0.8928, 0.395], ["As", 0.3842, 0.6239, 0.3914], ["As", 0.6297, 0.3768, 0.3944], ["As", 0.8824, 0.1313, 0.3952], ["As", 0.6187, 0.8798, 0.396], ["As", 0.8721, 0.6447, 0.3984], ["Ga", 0.0038, 0.2603, 0.3504], ["Ga", 0.2595, 0.0054, 0.3498], ["Ga", 0.0017, 0.7558, 0.3509], ["Ga", 0.2496, 0.5008, 0.3477], ["Ga", 0.5024, 0.2492, 0.3506], ["Ga", 0.7522, 0.001, 0.3517], ["Ga", 0.5045, 0.757, 0.3491], ["Ga", 0.7554, 0.5061, 0.3518], ["As", 0.125, 0.125, 0.3061], ["As", 0.375, 0.375, 0.3061], ["As", 0.125, 0.625, 0.3061], ["As", 0.375, 0.875, 0.3061], ["As", 0.625, 0.125, 0.3061], ["As", 0.875, 0.375, 0.3061], ["As", 0.625, 0.625, 0.3061], ["As", 0.875, 0.875, 0.3061], ["Ga", 0.0, 0.0, 0.2624], ["Ga", 0.25, 0.25, 0.2624], ["Ga", 0.0, 0.5, 0.2624], ["Ga", 0.25, 0.75, 0.2624], ["Ga", 0.5, 0.0, 0.2624], ["Ga", 0.75, 0.25, 0.2624], ["Ga", 0.5, 0.5, 0.2624], ["Ga", 0.75, 0.75, 0.2624], ["As", 0.125, 0.375, 0.2187], ["As", 0.375, 0.125, 0.2187], ["As", 0.125, 0.875, 0.2187], ["As", 0.375, 0.625, 0.2187], ["As", 0.625, 0.375, 0.2187], ["As", 0.875, 0.125, 0.2187], ["As", 0.625, 0.875, 0.2187], ["As", 0.875, 0.625, 0.2187], ["Ga", 0.0, 0.25, 0.1749], ["Ga", 0.25, 0.0, 0.1749], ["Ga", 0.0, 0.75, 0.1749], ["Ga", 0.25, 0.5, 0.1749], ["Ga", 0.5, 0.25, 0.1749], ["Ga", 0.75, 0.0, 0.1749], ["Ga", 0.5, 0.75, 0.1749], ["Ga", 0.75, 0.5, 0.1749], ["As", 0.125, 0.125, 0.1312], ["As", 0.375, 0.375, 0.1312], ["As", 0.125, 0.625, 0.1312], ["As", 0.375, 0.875, 0.1312], ["As", 0.625, 0.125, 0.1312], ["As", 0.875, 0.375, 0.1312], ["As", 0.625, 0.625, 0.1312], ["As", 0.875, 0.875, 0.1312], ["Ga", 0.9974, 0.0017, 0.0903], ["Ga", 0.2553, 0.2472, 0.0877], ["Ga", 0.0029, 0.4981, 0.088], ["Ga", 0.2509, 0.7451, 0.0871], ["Ga", 0.5032, 0.0013, 0.087], ["Ga", 0.7511, 0.2462, 0.0858], ["Ga", 0.5012, 0.499, 0.0863], ["Ga", 0.7487, 0.7503, 0.0864], ["As", 0.126, 0.37, 0.0433], ["As", 0.3963, 0.1422, 0.0455], ["As", 0.1235, 0.8815, 0.0487], ["As", 0.3752, 0.6196, 0.0396], ["As", 0.6202, 0.3651, 0.0401], ["As", 0.8766, 0.1127, 0.0421], ["As", 0.622, 0.8739, 0.0411], ["As", 0.8874, 0.6278, 0.0447], ["Ga", 0.0267, 0.2165, 0.0031], ["Ga", 0.2617, 0.0084, 0.0143], ["Ga", 0.9988, 0.772, 0.002], ["Ga", 0.2713, 0.4639, 0.9983], ["Ga", 0.5125, 0.266, 0.9796], ["Ga", 0.7772, 0.9639, 0.997], ["Ga", 0.4603, 0.7852, 0.9985], ["Ga", 0.7366, 0.5193, 0.0097], ["Mg", 0.6576, 0.1853, 0.5226], ["O", 0.2969, 0.01, 0.7098], ["Si", 0.5575, 0.4121, 0.8977], ["O", 0.0035, 0.5726, 0.7557], ["O", 0.2564, 0.8035, 0.6681], ["O", 0.4628, 0.0649, 0.8343], ["O", 0.5715, 0.2658, 0.6456], ["O", 0.2782, 0.5131, 0.8461], ["Mg", 0.129, 0.0836, 0.6123], ["Si", 0.8919, 0.3506, 0.5123], ["Si", 0.7861, 0.0561, 0.8151], ["Mg", 0.7958, 0.3691, 0.8458], ["Si", 0.9191, 0.6723, 0.6365], ["Si", 0.5467, 0.9581, 0.8487], ["Mg", 0.573, 0.2212, 0.8341], ["O", 0.8717, 0.6272, 0.6821], ["O", 0.1726, 0.1413, 0.9824], ["Mg", 0.662, 0.432, 0.6833], ["Mg", 0.5179, 0.5966, 0.7382], ["Si", 0.0665, 0.2913, 0.7212], ["O", 0.8861, 0.9698, 0.6957], ["O", 0.7776, 0.0562, 0.5389], ["Si", 0.7701, 0.9162, 0.5265], ["O", 0.5893, 0.3607, 0.9426], ["O", 0.2267, 0.0407, 0.5174], ["O", 0.0513, 0.3883, 0.6848], ["O", 0.2734, 0.1357, 0.7797], ["O", 0.0513, 0.507, 0.8308], ["Mg", 0.0498, 0.5555, 0.697], ["Si", 0.5103, 0.3122, 0.7372], ["O", 0.3163, 0.1222, 0.9188], ["O", 0.6839, 0.277, 0.5772], ["Mg", 0.6496, 0.6699, 0.6149], ["Mg", 0.9183, 0.1121, 0.5681], ["O", 0.0987, 0.9777, 0.6653], ["Si", 0.0252, 0.0281, 0.868], ["O", 0.2325, 0.3563, 0.5288], ["O", 0.8767, 0.847, 0.9771], ["Si", 0.506, 0.8621, 0.5325], ["O", 0.8234, 0.6351, 0.6022], ["O", 0.1455, 0.6072, 0.5462], ["Mg", 0.114, 0.7071, 0.7571], ["O", 0.0856, 0.3579, 0.7655], ["Si", 0.7509, 0.6822, 0.7038], ["O", 0.7085, 0.7332, 0.903], ["Si", 0.7809, 0.9313, 0.7304], ["Si", 0.7755, 0.679, 0.8599], ["Si", 0.1084, 0.9625, 0.5242], ["Si", 0.5836, 0.6224, 0.5097], ["Si", 0.0205, 0.2679, 0.9108], ["O", 0.7952, 0.789, 0.7341], ["O", 0.5487, 0.1141, 0.9596], ["O", 0.9422, 0.3467, 0.8812], ["Mg", 0.83, 0.656, 0.5383], ["Si", 0.1655, 0.5941, 0.8412], ["Si", 0.6381, 0.0754, 0.9211], ["O", 0.2871, 0.9937, 0.6269], ["O", 0.6726, 0.7469, 0.6682], ["Si", 0.2441, 0.33, 0.5797], ["O", 0.8253, 0.9964, 0.7717], ["Si", 0.295, 0.1427, 0.7324], ["Si", 0.6093, 0.6609, 0.9311], ["Si", 0.3037, 0.6722, 0.6824], ["O", 0.5614, 0.7764, 0.757], ["O", 0.492, 0.6037, 0.8], ["O", 0.428, 0.1986, 0.7193], ["O", 0.6834, 0.9715, 0.8342], ["O", 0.4281, 0.3712, 0.8813], ["O", 0.0043, 0.5335, 0.9415], ["O", 0.8604, 0.824, 0.5449], ["Mg", 0.3989, 0.3748, 0.5089], ["Mg", 0.9875, 0.3506, 0.6305], ["Si", 0.0998, 0.6896, 0.5091], ["O", 0.4902, 0.3263, 0.7864], ["Si", 0.2398, 0.9419, 0.6713], ["O", 0.1347, 0.9728, 0.8417], ["Mg", 0.1805, 0.5781, 0.6046], ["O", 0.1418, 0.1841, 0.454], ["Si", 0.4275, 0.9727, 0.6118], ["Mg", 0.1404, 0.1984, 0.5148], ["Mg", 0.4188, 0.9999, 0.9379], ["O", 0.777, 0.2965, 0.4897], ["O", 0.9838, 0.1783, 0.6222], ["O", 0.9659, 0.65, 0.4976], ["O", 0.4712, 0.9669, 0.4992], ["O", 0.4995, 0.9525, 0.6536], ["O", 0.3574, 0.9084, 0.983], ["O", 0.9908, 0.4159, 0.4821], ["O", 0.6775, 0.6087, 0.9705], ["Si", 0.2506, 0.2146, 0.947], ["O", 0.7971, 0.3606, 0.6403], ["O", 0.0493, 0.8135, 0.7192], ["Mg", 0.4408, 0.4683, 0.6458], ["O", 0.04, 0.5989, 0.6355], ["Mg", 0.498, 0.256, 0.5887], ["O", 0.4267, 0.8689, 0.5753], ["O", 0.3699, 0.3758, 0.5973], ["O", 0.2414, 0.5365, 0.9473], ["O", 0.5502, 0.9669, 0.9003], ["O", 0.8666, 0.4525, 0.547], ["O", 0.9491, 0.8119, 0.6416], ["O", 0.6563, 0.9792, 0.715], ["Mg", 0.848, 0.8599, 0.9159], ["O", 0.6033, 0.5107, 0.6312], ["O", 0.9577, 0.2474, 0.9544], ["O", 0.6402, 0.8731, 0.5473], ["O", 0.1571, 0.641, 0.4638], ["O", 0.1847, 0.213, 0.7099], ["Mg", 0.0648, 0.8073, 0.8595], ["O", 0.6451, 0.5985, 0.5541], ["O", 0.6612, 0.1665, 0.8861], ["O", 0.2259, 0.1917, 0.581], ["O", 0.7386, 0.1893, 0.8067], ["O", 0.5089, 0.7507, 0.9464], ["O", 0.7444, 0.1271, 0.645], ["O", 0.6282, 0.1356, 0.4628], ["O", 0.6856, 0.5681, 0.7222], ["O", 0.4813, 0.2389, 0.5277], ["O", 0.0658, 0.151, 0.8875], ["O", 0.3596, 0.3683, 0.4509], ["Si", 0.7061, 0.2529, 0.6267], ["O", 0.1291, 0.6493, 0.8881], ["O", 0.3433, 0.3151, 0.9696], ["Mg", 0.5463, 0.838, 0.6997], ["O", 0.941, 0.2183, 0.7218], ["O", 0.6507, 0.2872, 0.7253], ["O", 0.4812, 0.4322, 0.7097], ["Si", 0.9958, 0.8824, 0.6822], ["Mg", 0.383, 0.0948, 0.5329], ["O", 0.1154, 0.7287, 0.9663], ["O", 0.0522, 0.9983, 0.568], ["O", 0.1561, 0.7132, 0.815], ["O", 0.9034, 0.0553, 0.8429], ["O", 0.0114, 0.0062, 0.4904], ["O", 0.1389, 0.8232, 0.5165], ["Si", 0.9974, 0.459, 0.7849], ["Mg", 0.9539, 0.5174, 0.8858], ["O", 0.6965, 0.6532, 0.4804], ["O", 0.4987, 0.8288, 0.8353], ["O", 0.4361, 0.6922, 0.6973], ["O", 0.1634, 0.3123, 0.9225], ["O", 0.6292, 0.3803, 0.8561], ["Mg", 0.0788, 0.4493, 0.5372], ["O", 0.6925, 0.7099, 0.8215], ["O", 0.9785, 0.253, 0.5342], ["Mg", 0.7302, 0.4619, 0.5882], ["O", 0.8709, 0.3973, 0.7914], ["Mg", 0.2853, 0.0582, 0.8296], ["O", 0.4882, 0.7322, 0.5115], ["Mg", 0.4398, 0.4569, 0.8244], ["Mg", 0.5889, 0.1004, 0.6782], ["Si", 0.5596, 0.7307, 0.8034], ["O", 0.1306, 0.4073, 0.5961], ["Mg", 0.2846, 0.4321, 0.9005], ["O", 0.4655, 0.0875, 0.5871], ["Mg", 0.8984, 0.1292, 0.6714], ["O", 0.5538, 0.5576, 0.9024], ["O", 0.9998, 0.9262, 0.9011], ["Si", 0.1187, 0.6123, 0.9389], ["O", 0.508, 0.5099, 0.4913], ["O", 0.7583, 0.9022, 0.4761], ["Mg", 0.8011, 0.2702, 0.7569], ["O", 0.8013, 0.5414, 0.8647], ["O", 0.31, 0.586, 0.642], ["O", 0.7477, 0.0021, 0.9413], ["O", 0.8979, 0.7508, 0.864], ["O", 0.209, 0.6221, 0.7151]]}, "structure_after_r2scan": {"lattice_angstrom": [[11.336, 0.0, 0.0], [0.0, 11.336, 0.0], [0.0, 0.0, 32.402]], "sites_fractional": [["Ga", 0.0386, 0.0555, 0.4383], ["Ga", 0.2452, 0.2659, 0.4237], ["Ga", 0.9963, 0.5396, 0.4461], ["Ga", 0.2291, 0.7295, 0.4251], ["Ga", 0.5262, 0.0119, 0.4453], ["Ga", 0.7292, 0.2292, 0.4364], ["Ga", 0.4702, 0.4679, 0.4336], ["Ga", 0.7377, 0.7651, 0.4438], ["As", 0.1107, 0.3998, 0.3918], ["As", 0.3806, 0.1195, 0.3959], ["As", 0.1245, 0.8899, 0.3946], ["As", 0.3805, 0.6228, 0.3914], ["As", 0.6263, 0.3752, 0.3939], ["As", 0.8788, 0.1297, 0.3948], ["As", 0.6168, 0.8757, 0.3951], ["As", 0.8691, 0.6423, 0.3979], ["Ga", 0.001, 0.2575, 0.3502], ["Ga", 0.2578, 0.003, 0.3498], ["Ga", 0.9999, 0.7533, 0.3509], ["Ga", 0.247, 0.4992, 0.348], ["Ga", 0.4999, 0.2469, 0.3507], ["Ga", 0.7506, 0.9992, 0.3517], ["Ga", 0.5019, 0.7543, 0.3488], ["Ga", 0.7537, 0.5048, 0.3517], ["As", 0.125, 0.125, 0.3061], ["As", 0.375, 0.375, 0.3061], ["As", 0.125, 0.625, 0.3061], ["As", 0.375, 0.875, 0.3061], ["As", 0.625, 0.125, 0.3061], ["As", 0.875, 0.375, 0.3061], ["As", 0.625, 0.625, 0.3061], ["As", 0.875, 0.875, 0.3061], ["Ga", 0.0, 0.0, 0.2624], ["Ga", 0.25, 0.25, 0.2624], ["Ga", 0.0, 0.5, 0.2624], ["Ga", 0.25, 0.75, 0.2624], ["Ga", 0.5, 0.0, 0.2624], ["Ga", 0.75, 0.25, 0.2624], ["Ga", 0.5, 0.5, 0.2624], ["Ga", 0.75, 0.75, 0.2624], ["As", 0.125, 0.375, 0.2187], ["As", 0.375, 0.125, 0.2187], ["As", 0.125, 0.875, 0.2187], ["As", 0.375, 0.625, 0.2187], ["As", 0.625, 0.375, 0.2187], ["As", 0.875, 0.125, 0.2187], ["As", 0.625, 0.875, 0.2187], ["As", 0.875, 0.625, 0.2187], ["Ga", 0.0, 0.25, 0.1749], ["Ga", 0.25, 0.0, 0.1749], ["Ga", 0.0, 0.75, 0.1749], ["Ga", 0.25, 0.5, 0.1749], ["Ga", 0.5, 0.25, 0.1749], ["Ga", 0.75, 0.0, 0.1749], ["Ga", 0.5, 0.75, 0.1749], ["Ga", 0.75, 0.5, 0.1749], ["As", 0.125, 0.125, 0.1312], ["As", 0.375, 0.375, 0.1312], ["As", 0.125, 0.625, 0.1312], ["As", 0.375, 0.875, 0.1312], ["As", 0.625, 0.125, 0.1312], ["As", 0.875, 0.375, 0.1312], ["As", 0.625, 0.625, 0.1312], ["As", 0.875, 0.875, 0.1312], ["Ga", 0.9973, 0.0007, 0.09], ["Ga", 0.2547, 0.248, 0.0875], ["Ga", 0.0026, 0.4977, 0.088], ["Ga", 0.2516, 0.7433, 0.0869], ["Ga", 0.5049, 0.9999, 0.0866], ["Ga", 0.7509, 0.246, 0.0859], ["Ga", 0.5024, 0.4976, 0.0859], ["Ga", 0.7487, 0.7492, 0.0861], ["As", 0.1227, 0.3678, 0.0433], ["As", 0.3945, 0.1393, 0.0449], ["As", 0.1221, 0.8777, 0.0485], ["As", 0.3726, 0.6151, 0.0393], ["As", 0.62, 0.3622, 0.0399], ["As", 0.872, 0.1085, 0.042], ["As", 0.6199, 0.8697, 0.0403], ["As", 0.8863, 0.626, 0.0443], ["Ga", 0.0215, 0.2136, 0.004], ["Ga", 0.258, 0.0049, 0.0139], ["Ga", 0.9977, 0.7681, 0.0015], ["Ga", 0.268, 0.4584, 0.9978], ["Ga", 0.5069, 0.2549, 0.9809], ["Ga", 0.775, 0.9583, 0.9961], ["Ga", 0.4565, 0.7794, 0.9983], ["Ga", 0.7367, 0.5154, 0.0091], ["Mg", 0.6504, 0.1774, 0.5213], ["O", 0.2868, 0.9999, 0.7084], ["Si", 0.5497, 0.4012, 0.8981], ["O", 0.9939, 0.561, 0.7549], ["O", 0.2462, 0.7941, 0.6658], ["O", 0.4571, 0.052, 0.8339], ["O", 0.5647, 0.2546, 0.6446], ["O", 0.2705, 0.5033, 0.845], ["Mg", 0.1208, 0.0756, 0.6106], ["Si", 0.8843, 0.345, 0.511], ["Si", 0.7803, 0.0443, 0.8142], ["Mg", 0.789, 0.3591, 0.8466], ["Si", 0.9084, 0.6614, 0.6359], ["Si", 0.5421, 0.9462, 0.8487], ["Mg", 0.5668, 0.2099, 0.8334], ["O", 0.8612, 0.6164, 0.6815], ["O", 0.1669, 0.1372, 0.9836], ["Mg", 0.6513, 0.4214, 0.6823], ["Mg", 0.5075, 0.5867, 0.7376], ["Si", 0.0574, 0.2811, 0.7204], ["O", 0.876, 0.9596, 0.6944], ["O", 0.7696, 0.0478, 0.5384], ["Si", 0.7607, 0.9075, 0.5268], ["O", 0.5813, 0.349, 0.9431], ["O", 0.2195, 0.031, 0.5148], ["O", 0.043, 0.378, 0.684], ["O", 0.2656, 0.1239, 0.7784], ["O", 0.0428, 0.4968, 0.83], ["Mg", 0.0395, 0.5449, 0.696], ["Si", 0.5009, 0.3014, 0.7366], ["O", 0.3137, 0.1173, 0.9215], ["O", 0.677, 0.2678, 0.5761], ["Mg", 0.6384, 0.6604, 0.6143], ["Mg", 0.9099, 0.1057, 0.5671], ["O", 0.0882, 0.9677, 0.6637], ["Si", 0.0194, 0.018, 0.8676], ["O", 0.2269, 0.3516, 0.5276], ["O", 0.8737, 0.8409, 0.9769], ["Si", 0.499, 0.8547, 0.532], ["O", 0.8124, 0.6258, 0.6016], ["O", 0.1351, 0.5995, 0.545], ["Mg", 0.1039, 0.6965, 0.7562], ["O", 0.0771, 0.3471, 0.7649], ["Si", 0.7407, 0.6715, 0.7034], ["O", 0.7005, 0.7237, 0.9023], ["Si", 0.7721, 0.9206, 0.7292], ["Si", 0.7676, 0.6674, 0.8597], ["Si", 0.1002, 0.9543, 0.522], ["Si", 0.5767, 0.6153, 0.5085], ["Si", 0.0141, 0.2586, 0.9113], ["O", 0.7861, 0.7785, 0.7333], ["O", 0.5469, 0.1042, 0.9597], ["O", 0.937, 0.338, 0.8815], ["Mg", 0.8224, 0.6455, 0.5374], ["Si", 0.1572, 0.5835, 0.8402], ["Si", 0.6339, 0.0664, 0.9206], ["O", 0.2773, 0.9863, 0.6258], ["O", 0.6618, 0.736, 0.6679], ["Si", 0.2361, 0.322, 0.5783], ["O", 0.8173, 0.9854, 0.7705], ["Si", 0.2859, 0.1323, 0.731], ["Si", 0.6025, 0.6527, 0.9312], ["Si", 0.2929, 0.6635, 0.6811], ["O", 0.553, 0.7661, 0.7568], ["O", 0.4842, 0.5931, 0.7997], ["O", 0.4178, 0.1893, 0.7183], ["O", 0.6786, 0.9594, 0.834], ["O", 0.4198, 0.3622, 0.8817], ["O", 0.9978, 0.5274, 0.9422], ["O", 0.8521, 0.814, 0.5436], ["Mg", 0.3935, 0.3675, 0.5074], ["Mg", 0.9792, 0.3423, 0.6295], ["Si", 0.0909, 0.682, 0.5077], ["O", 0.4823, 0.3149, 0.786], ["Si", 0.2294, 0.9324, 0.6699], ["O", 0.1301, 0.9638, 0.8416], ["Mg", 0.1695, 0.5703, 0.6035], ["O", 0.1357, 0.1798, 0.4539], ["Si", 0.4174, 0.9646, 0.6106], ["Mg", 0.1341, 0.1901, 0.5151], ["Mg", 0.4155, 0.9927, 0.9383], ["O", 0.7691, 0.2913, 0.4887], ["O", 0.9765, 0.1702, 0.6212], ["O", 0.9576, 0.6427, 0.4955], ["O", 0.467, 0.96, 0.4985], ["O", 0.49, 0.9424, 0.6522], ["O", 0.354, 0.903, 0.9836], ["O", 0.9826, 0.409, 0.4804], ["O", 0.6721, 0.6058, 0.9713], ["Si", 0.2451, 0.2102, 0.9484], ["O", 0.7886, 0.3517, 0.6393], ["O", 0.0404, 0.8056, 0.7188], ["Mg", 0.4297, 0.4581, 0.6454], ["O", 0.0284, 0.5866, 0.6343], ["Mg", 0.4908, 0.2472, 0.5877], ["O", 0.4156, 0.8619, 0.5737], ["O", 0.3609, 0.3636, 0.5974], ["O", 0.2356, 0.5296, 0.9469], ["O", 0.5458, 0.9577, 0.9001], ["O", 0.8588, 0.447, 0.5456], ["O", 0.9399, 0.8007, 0.6411], ["O", 0.6473, 0.9684, 0.7139], ["Mg", 0.8417, 0.8495, 0.9156], ["O", 0.5924, 0.5002, 0.6302], ["O", 0.9516, 0.2419, 0.9552], ["O", 0.6317, 0.8656, 0.5485], ["O", 0.1504, 0.6346, 0.4625], ["O", 0.1754, 0.203, 0.7089], ["Mg", 0.0567, 0.7967, 0.8583], ["O", 0.6369, 0.5903, 0.5529], ["O", 0.6561, 0.1568, 0.8853], ["O", 0.2143, 0.1835, 0.5775], ["O", 0.731, 0.1767, 0.8059], ["O", 0.5017, 0.743, 0.9461], ["O", 0.7385, 0.1173, 0.6435], ["O", 0.6228, 0.1308, 0.4611], ["O", 0.6751, 0.5574, 0.7216], ["O", 0.4741, 0.2306, 0.5264], ["O", 0.0565, 0.1397, 0.8888], ["O", 0.3555, 0.363, 0.4493], ["Si", 0.699, 0.2432, 0.6256], ["O", 0.1211, 0.6374, 0.8874], ["O", 0.3355, 0.3117, 0.9705], ["Mg", 0.5354, 0.8282, 0.6992], ["O", 0.9318, 0.2087, 0.721], ["O", 0.641, 0.2765, 0.7247], ["O", 0.471, 0.4217, 0.7093], ["Si", 0.9866, 0.8726, 0.6815], ["Mg", 0.3751, 0.0863, 0.5315], ["O", 0.1121, 0.7236, 0.9651], ["O", 0.0447, 0.9926, 0.5657], ["O", 0.1479, 0.7028, 0.8141], ["O", 0.8989, 0.0438, 0.8415], ["O", 0.0028, 0.9963, 0.4882], ["O", 0.1313, 0.8152, 0.5149], ["Si", 0.9885, 0.4481, 0.7844], ["Mg", 0.9474, 0.5091, 0.8863], ["O", 0.6888, 0.6444, 0.4787], ["O", 0.4938, 0.8167, 0.8357], ["O", 0.4243, 0.6834, 0.6971], ["O", 0.1568, 0.3035, 0.9224], ["O", 0.6209, 0.3696, 0.8563], ["Mg", 0.0711, 0.4409, 0.5359], ["O", 0.6863, 0.6965, 0.8207], ["O", 0.9708, 0.2474, 0.5329], ["Mg", 0.7218, 0.4542, 0.5875], ["O", 0.8625, 0.3861, 0.7915], ["Mg", 0.2807, 0.043, 0.8272], ["O", 0.4822, 0.7257, 0.5104], ["Mg", 0.4344, 0.4457, 0.8242], ["Mg", 0.5832, 0.0881, 0.6759], ["Si", 0.553, 0.7192, 0.8031], ["O", 0.1225, 0.3985, 0.5948], ["Mg", 0.2758, 0.4246, 0.8997], ["O", 0.4553, 0.0798, 0.5862], ["Mg", 0.8917, 0.1196, 0.6702], ["O", 0.5474, 0.5468, 0.9037], ["O", 0.9933, 0.9144, 0.9], ["Si", 0.1129, 0.6053, 0.9387], ["O", 0.5011, 0.5032, 0.4903], ["O", 0.7425, 0.8952, 0.4765], ["Mg", 0.7917, 0.2601, 0.7565], ["O", 0.7931, 0.53, 0.8659], ["O", 0.3003, 0.5774, 0.6407], ["O", 0.7447, 0.9936, 0.9403], ["O", 0.8909, 0.7381, 0.8635], ["O", 0.1977, 0.6132, 0.7135]]}, "definitions": "The barrier for holes is the channel's valence edge less the insulator's, and that for electrons is the insulator's conduction edge less the channel's. By our own rule, the glass's valence edge passes over one filled level for every 20 anions, which in oxides usually puts it 0.2 to 0.7 eV under the highest, and with nitrogen can put it further. Its conduction edge passes over up to as many empty levels that are spread over fewer than ten atoms.", "run_times": ["r²SCAN and HSE06 on the channel's crystal in our DFT code (8 atoms): 46 s on 16 vCPUs (Intel Xeon).", "melt, quench and vibrations of the glass with PET-MAD, 6 runs (120 atoms): 3,242 to 4,259 s each on 4 vCPUs (AMD EPYC).", "r²SCAN relaxation of the glass in our DFT code, 6 runs (120 atoms): 161 to 710 s each on 16 vCPUs (Intel Xeon).", "levels of the glass in our DFT code, once with HSE06 and twice with dielectric-dependent PBE0, 6 runs (120 atoms): 285 to 844 s each on 16 vCPUs (AMD EPYC, Intel Xeon).", "melt and quench of the insulator on the channel with PET-MAD, 10 runs (255 atoms): 648 to 1,406 s each on 16 vCPUs (AMD EPYC, Intel Xeon).", "r²SCAN relaxation of the stack in our DFT code, 10 runs (255 atoms): 219 to 550 s each on 16 vCPUs (AMD EPYC, Intel Xeon)."]}